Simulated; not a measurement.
{"formula": "Cs3CdCl5", "space_group": "I4/mcm", "property": "surface energy and band edges", "of": {"face": "(1 0 0)", "termination": "Cs (out of CsCl2), with 2 Cl (out of CsCl2) at 1.72 Å and CsCdCl at 3.11 Å beneath it as cut"}, "method": {"name": "r²SCAN+rVV10 on a slab, with HSE06 for the band edges that are marked so", "program": "dft", "known_error": "In our tests on ten faces, ionisation energies were on average 0.4 eV off in HSE06 and 0.8 in r²SCAN, and up to 1.1 and 1.7 too low (MgO), and seven faces' affinities 0.3 and 0.4 eV off on average, and up to 0.9 and 1.2; the surface energy is untested."}, "notes": ["The cut isn't flat, but goes round some atoms.", "The cut breaks 20.4 Cs–Cl (3.41 to 3.73 Å) bonds per nm², for the two new faces together.", "The slab is bare and stoichiometric. A learned potential (PET-OMat) chose its cut and starting positions, from which r²SCAN+rVV10 relaxed it, with its middle held. A reconstruction may have been missed.", "The remaining notes are on the crystal's structure and ground state.", "The gap of a halide in r²SCAN+rVV10 is typically 25 to 35% too narrow, by our tests."], "values": {"surface_energy_J_per_m2": 0.3, "ionisation_energy_eV": 4.59, "electron_affinity_eV": 0.46, "ionisation_energy_hse06_eV": 5.16, "electron_affinity_hse06_eV": 0.18, "tensile_surface_stress_averaged_over_directions_N_per_m": 0.1, "outer_atoms_move_out_from_slab_middle_A": {"Cs": -0.28}}, "structure": {"cell": {"a": 9.035, "c": 15.183}, "sites": [["Cs", "4a", 0, 0, 0.25], ["Cs", "8h", 0.156, 0.656, 0], ["Cd", "4b", 0, 0.5, 0.25], ["Cl", "4c", 0, 0, 0], ["Cl", "16l", 0.1532, 0.6532, 0.3479]], "relaxed_in": "r²SCAN+rVV10", "starting_structure": "a calculated one from the Materials Cloud three-dimensional crystals database, as copied in the data set Massive Atomic Diversity", "slab": {"atoms": 90, "thickness_A": 22.6, "surface_cell": {"a": 9.04, "b": 15.18, "gamma": 90.0}}}, "ground_state": {"method": "r²SCAN+rVV10", "program": "dft", "energy_above_hull_meV_per_atom": 28, "magnetic_order": "none"}, "notes_on_the_results": {"notes": ["Another cut of this face gives 0.24 J/m²."]}, "run_times": {"this_property": ["The learned potential PET-OMat, first guess at the structure, which DFT may not use (18 atoms): 15 s on 4 vCPUs (Intel Xeon).", "The learned potential PET-OMat, screening and relaxations of candidate slabs, 3 runs (at most 128 atoms): from 93 s (1 face) to 8.9 min (12 faces) on 16 vCPUs (AMD EPYC), summing to 14 min.", "r²SCAN+rVV10 relaxation in a fixed cell, 10 runs (cell with vacuum): from 18 s (36 atoms, 4 k-points, 4 steps) to 88 s (72 atoms, 2 k-points, 5 steps) on 16 vCPUs (AMD EPYC), summing to 9.3 min.", "r²SCAN+rVV10 single point, 17 runs: from 13 s (54 atoms, 2 k-points, cell with vacuum) to 2.0 min (108 atoms, 6 k-points, cell with vacuum) on 16 vCPUs (AMD EPYC), summing to 11 min.", "r²SCAN+rVV10 single point, 2 runs (18 atoms, 36 k-points): 21 to 22 s each on 4 vCPUs (Intel Xeon).", "r²SCAN+rVV10 single point with band energies, 5 runs (cell with vacuum): from 54 s (54 atoms, 9 k-points, bands at 10 k-points) to 4.7 min (108 atoms, 6 k-points, bands at 14 k-points) on 16 vCPUs (AMD EPYC), summing to 11 min.", "r²SCAN+rVV10 single point with band energies, 2 runs (18 atoms, bands at 1 k-point): 10 s (2×2×2 k-mesh) and 11 s (16 k-points) on 4 vCPUs (Intel Xeon).", "HSE06 single point with band energies (18 atoms, 2×2×2 k-mesh, bands at 1 k-point): 16 s on 16 vCPUs (AMD EPYC).", "HSE06 single point, 5 runs (cell with vacuum): from 53 s (54 atoms, 2 k-points) to 3.5 min (72 atoms, 2 k-points) on 16 vCPUs (AMD EPYC), summing to 8.0 min.", "Together these used 14 vCPU-hours.", "These runs were for 5 cuts of its faces together."]}}